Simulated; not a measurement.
{"formula": "Sr3Cu2Al2", "space_group": "Pbcm", "property": "orbital make-up of the electronic states", "method": {"name": "r²SCAN, with Löwdin's projections of the states", "program": "our DFT code", "known_error": "In our tests on 61 crystals, our DFT code and VASP agreed within 0.05 eV on a centre and 1 point on a share nine times in ten, but another choice of orbitals often changes a share by 10 to 60% of itself, and typically moves a centre by 0.1 eV, or by 0.3 for an early metal's d and 0.7 for a metal's p."}, "notes": ["Our DFT code projects the states on free atoms' orbitals, made orthogonal by Löwdin's method, and our own script averages over energy, so counts and shares are approximate.", "A shell's centre is the mean energy of the middle 80% of its filled states, over all its element's atoms, and its marks are the means around their 10% and 90% points. Its count includes its share of the bonds, so a formally empty shell has one too.", "Energies are from the Fermi level, and states are counted down to −12 eV, or −17 for Al 3p. A shell may have gaps between its marks, so its centre is a mean and needn't be a level. Weight in a distant band can pull a mark far out, and the centre too.", "Densities of states are of both spins, and are converged to about 5%, except beside narrow peaks and in dips. Those at the Fermi level are averaged over about 0.1 eV, so beside a steep edge they take in its tail.", "The rest of the states lies in shells that aren't named, such as most elements' outer s, or in no orbital, as between the atoms. Most metals' empty p shells aren't projected on, so their neighbours' counts and shares take in part of that weight.", "The empty d shell of Sr is projected on for the shares, and not for the counts.", "The d shell of Sr is wide enough to take in part of the neighbours' states, so its weight at the Fermi level can be too high."], "caution": "The crystal's structure or ground state is in some doubt; see the notes after the results.", "structure": {"cell": {"a": 6.145, "b": 8.7, "c": 13.767}, "sites": [["Sr", "4d", 0.1651, 0.2365, 0.25], ["Sr", "8e", 0.3605, 0.6101, 0.5995], ["Cu", "8e", 0.106, 0.5261, 0.0847], ["Al", "4c", 0.1167, 0.25, 0], ["Al", "4d", 0.3028, 0.5851, 0.25]], "relaxed_in": "r²SCAN", "starting_structure": "a calculated one from the Alexandria database"}, "values": {"filled_shells": {"Cu 3d": {"electrons_per_atom": 9.8, "centre_eV": -3.09, "lower_mark_eV": -3.5, "upper_mark_eV": -2.7}, "Al 3p": {"electrons_per_atom": 3.2, "centre_eV": -1.52, "lower_mark_eV": -3.7, "upper_mark_eV": -0.3}}, "states_at_the_fermi_level_per_eV_per_atom": 0.56, "mean_states_per_eV_per_atom_in_ranges_from_the_fermi_level": {"−1.5 to 0 eV": 0.54, "−0.3 to 0 eV": 0.56, "0 to 0.3 eV": 0.62, "0 to 1.5 eV": 0.65}, "shares_at_the_fermi_level_percent": {"Al 3p": 42, "Sr 4d": 41, "Cu 3d": 6, "the rest": 12}, "states_at_the_fermi_level_per_eV_per_atom_of_its_element": {"Sr 4d": 0.54, "Cu 3d": 0.11, "Al 3p": 0.82}}, "ground_state": {"method": "r²SCAN", "program": "our DFT code", "energy_above_hull_meV_per_atom": 83, "magnetic_order": "ferromagnetic", "kind_of_order_is_decided_in_this_method": false}, "notes_on_the_results": {"notes": ["Within 1.5 eV of the Fermi level the density of states, per eV and atom and averaged over about 0.1 eV, is highest (0.84) at +1.30 eV. Within 1.5 eV of the Fermi level it is lowest (0.41) at −1.05 eV.", "The remaining notes are on the crystal's structure and ground state.", "The magnetic order is undecided, since the lowest states are too close to rank with confidence. DFT often gives a metal weak moments that the real one lacks, so this one's may not be real."]}, "run_times": {"this_property": ["Our DFT code, r²SCAN single point with density of states, 2 runs (28 atoms, 72 k-points, 440-point k-mesh for the density of states, spin-polarised): 6.1 min each on 16 vCPUs (Intel Xeon).", "Of these, the runs added for the analysis of the shells (methods run: r²SCAN) used 98 vCPU-minutes.", "Of these, the runs added for the analysis of the Fermi level (methods run: r²SCAN) used 98 vCPU-minutes.", "A calculation may also rest on runs that weren't added for it."]}}